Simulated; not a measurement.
{"material": "amorphous Zn₄₆Ge₂₉Sn₂₅ oxide", "nominal_atomic_percent": {"Ge": 11.42, "O": 60.63, "Sn": 9.84, "Zn": 18.11}, "how_its_cells_were_made": "The learned potential PET-MAD-S 1.6 cooled 6 melts of about 100 atoms (starting temperature 3200 to 3900 K) at 70 to 86 K/ps, with its pressure corrected to DFT's, to 45% of their starting temperature, and then to 300 K in a few ps. VASP, in r²SCAN+rVV10 without spin, then relaxed each glass's atoms and volume at 0 K. Springs kept the hot anions from pairing. So fast a quench leaves more disorder than a real glass has, and the composition may really crystallise or unmix.", "cell": "Number 2 of 6. One cell's values scatter about the glass's.", "atoms_in_the_cell": {"Ge": 12, "O": 62, "Sn": 10, "Zn": 18}, "structure": {"method": "A learned potential's quench, last relaxed in r²SCAN+rVV10 by our DFT code.", "cubic_cell_side_angstrom": 10.984, "positions_angstrom": {"Ge": [[8.93, 7.83, 5.45], [3.43, 6.54, 4.31], [9.72, 7.82, 8.57], [3.08, 1.32, 5.08], [2.47, 2.92, 7.73], [7.06, 6.13, 8.34], [9.2, 5.36, 0.98], [5.82, 3.97, 3.98], [6.88, 10.15, 6.38], [7.92, 8.16, 0.83], [0.08, 3.03, 1.96], [0.39, 10.19, 9.84]], "O": [[0.53, 8.86, 0.15], [7.9, 4.2, 0.89], [1.54, 2.6, 1.08], [8.89, 2.68, 6.79], [10.28, 10.39, 3.4], [5.69, 6.42, 7.31], [9.82, 1.82, 1.32], [9.27, 5.86, 2.63], [4.83, 10.95, 9.76], [1.83, 6.02, 4.75], [7.93, 7.63, 8.67], [1.2, 2.64, 6.54], [5.06, 2.57, 3.24], [8.92, 2.62, 9.6], [10.37, 4.78, 5.21], [3.79, 8.03, 5.21], [3.55, 6.87, 2.56], [9.82, 9.42, 9.25], [6.19, 2.56, 0.34], [0.97, 3.44, 8.91], [10.91, 0.79, 9.12], [7.81, 0.28, 10.39], [2.52, 2.58, 4.01], [6.6, 4.93, 9.54], [6.17, 3.66, 5.83], [4.1, 3.83, 10.78], [9.96, 7.83, 6.84], [10.56, 4.4, 0.5], [7.82, 10.63, 7.81], [4.05, 1.12, 1.16], [1.72, 0.11, 10.76], [0.68, 7.13, 2.22], [7.96, 6.38, 5.15], [10.17, 7.88, 4.21], [5.65, 9.39, 7.5], [5.0, 6.35, 0.09], [6.82, 7.56, 2.08], [1.89, 0.05, 5.34], [3.44, 4.37, 7.9], [4.85, 9.68, 2.22], [2.94, 1.74, 9.03], [8.76, 6.79, 0.06], [8.26, 5.09, 7.57], [5.96, 2.24, 8.51], [3.35, 8.68, 0.16], [1.83, 9.89, 2.73], [1.63, 9.42, 8.73], [7.77, 9.13, 5.28], [0.06, 6.83, 9.18], [10.85, 2.31, 3.59], [7.64, 4.03, 3.87], [4.52, 5.21, 4.75], [7.28, 0.95, 2.15], [9.08, 9.27, 1.46], [6.42, 0.54, 5.48], [3.76, 2.02, 6.53], [5.76, 5.06, 2.5], [3.31, 7.16, 8.61], [6.56, 8.73, 10.82], [2.06, 5.91, 10.73], [4.15, 0.23, 4.18], [0.91, 4.54, 2.73]], "Sn": [[5.4, 0.62, 2.64], [5.89, 4.61, 0.52], [0.07, 8.99, 2.19], [4.71, 2.0, 10.1], [8.1, 2.07, 0.37], [8.45, 4.31, 5.69], [1.96, 7.78, 9.93], [4.87, 7.93, 1.27], [6.57, 10.09, 9.34], [0.01, 6.08, 3.81]], "Zn": [[5.76, 1.89, 6.64], [3.03, 10.66, 9.2], [2.05, 5.84, 1.64], [10.55, 2.78, 7.69], [0.92, 3.51, 4.79], [4.35, 7.88, 7.17], [7.4, 6.09, 3.27], [9.02, 0.76, 8.84], [2.92, 10.37, 1.18], [3.14, 2.56, 2.16], [2.99, 9.56, 4.27], [7.57, 3.34, 8.48], [3.74, 5.46, 9.58], [1.17, 1.96, 10.28], [8.85, 0.14, 2.58], [0.6, 0.57, 4.02], [4.82, 4.79, 6.68], [0.53, 5.03, 9.85]]}}, "density": {"method": "The volume that VASP's r²SCAN+rVV10 gave after the learned potential's quench.", "known_error": "It was 4% from the measured density (root mean square) in 45 oxide glasses and dense films.", "g_per_cm3": 5.3}, "thermal_conductivity": {"method": "Calculated by the harmonic theory of Allen and Feldman, in r²SCAN+rVV10 without spin, by our plane-wave PAW DFT code. That relaxed the cell's atoms again at its volume, to 0.003 eV/Å, and found its force constants by perturbation theory, at 500 eV and Γ. They were interpolated to 4×4×4 wavevectors, with the long-ranged forces of the Born charges. A mode's diffusivity sums its couplings to the others by the heat flux, and we gave that sum's delta function a Gaussian's standard deviation of 0.99 meV, which is four spacings of the lower half of the modes. The modes have Bose–Einstein statistics, and the structure is frozen at every temperature. Anharmonicity, the long free paths of sound waves, any electrons' heat and a film's interfaces are left out.", "known_error": "It usually reads low, and it failed its check on films. For about 55 bulk oxide glasses at room temperature, it gave a median 0.8 of the measured value, and 0.65 to 1.1 for eight in ten. About a quarter of those were measured as diffusivities, which we multiplied by our own heat capacities. For 19 oxide and nitride films the median was 0.8 too, but that range was 0.5 to 1.6, and it predicted the changes between one laboratory's films no better than assuming none. In–Zn and In–Ga–Zn oxides read 0.45 to 0.75, and no oxide of Hf or Zr could be checked. Other temperatures are nearly unchecked, and the cold values can be much lower still, as Si₃N₄'s was at 100 K.", "at_300_k_w_per_m_k": 0.668, "along_x_y_and_z_at_300_k_w_per_m_k": [0.692, 0.697, 0.616], "by_temperature_w_per_m_k": {"100 K": 0.395, "150 K": 0.508, "200 K": 0.582, "250 K": 0.633, "300 K": 0.668, "400 K": 0.713, "500 K": 0.738, "600 K": 0.753}}, "dielectric_response": {"method": "Perturbation theory in r²SCAN+rVV10 by our DFT code, on a shifted 2×2×2 mesh, with the ions' part from the harmonic modes at Γ. One soft mode can dominate that part in a cell.", "known_error": "These weren't themselves checked against measurements. In 356 oxide cells both constants were a median 2% above those of a method in VASP, whose static constant erred by about 25% against measured oxides. That one was 1.6 to 1.8 times too high for five of nine films with much La or Zr, and only 0.4 to 0.6 of the four highest measured constants, those of Nb₂O₅, SrTa₂O₆, LaLuO₃ and a bismuth borate.", "electronic_dielectric_constant": 3.68, "static_dielectric_constant": 11.4, "mean_born_charges_e": {"Ge": 3.42, "O": -1.92, "Sn": 3.98, "Zn": 2.13}}, "run_times": ["r²SCAN+rVV10 relaxation, perturbation theory with a field and Allen–Feldman sums in our DFT code (102 atoms): 766 s on 16 vCPUs (AMD EPYC)."]}